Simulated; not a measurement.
{"formula": "C8H2Cu2O6", "space_group": "R-3", "property": "effective masses", "method": {"name": "r²SCAN+rVV10 without spin–orbit coupling or phonons, as the bare bands' conductivity masses, averaged over each edge's carriers at 300 K", "program": "The DFT code and BoltzTraP2 26.3.1"}, "notes": ["A carrier's mass is the harmonic mean over directions.", "The distance to the next band is the least at one k-point, among the states within 0.1 eV of the edge.", "The moments are held in their order, which a real crystal may have lost at 300 K. Another order, even of nearly the same energy, can halve or double a heavy mass.", "Values are capped at 50 mₑ. A heavier mass is only rough, and the interpolation's noise can make it far too light.", "The remaining notes are on the crystal's structure and ground state.", "r²SCAN binds monovalent Cu in oxides too weakly against divalent Cu and the metal, by about 0.1 eV for each Cu atom in our test against measurement. So it makes Cu₂O unstable against CuO and Cu, though the real one is stable.", "Without a U, the gap in r²SCAN+rVV10 of a compound with moments on an open d shell can be several times too narrow.", "r²SCAN+rVV10 can choose the wrong magnetic order, or give one to a crystal that really has none."], "caution": "Some of these results are doubtful; see the notes after them.", "values": {"electron_mass_mₑ": "over 50", "electron_masses_by_direction_mₑ": {"in the ab plane": 43, "along c": "over 50"}, "electron_density_of_states_mass_mₑ": 8.2, "effective_density_of_conduction_states_at_300_K_per_cm3": 5.9e+20, "distance_to_the_next_conduction_band_of_its_spin_eV": 0.04, "hole_mass_mₑ": 2.1, "hole_masses_by_direction_mₑ": {"in the ab plane": 1.6, "along c": 7.6}, "hole_density_of_states_mass_mₑ": 2.2, "effective_density_of_valence_states_at_300_K_per_cm3": 8e+19, "distance_to_the_next_valence_band_of_its_spin_eV": 0.0}, "structure": {"cell": {"a": 25.828, "c": 6.216}, "sites": [["Cu", "18f", 0.0155, 0.2952, 0.1542], ["H", "18f", 0.0374, 0.5308, 0.1309], ["C", "18f", 0.0058, 0.4602, 0.3621], ["C", "18f", 0.0088, 0.4192, 0.2029], ["C", "18f", 0.0151, 0.5577, 0.4249], ["C", "18f", 0.0212, 0.5174, 0.2932], ["O", "18f", 0.0226, 0.6372, 0.7735], ["O", "18f", 0.0269, 0.6102, 0.3403], ["O", "18f", 0.0406, 0.4414, 0.0371]], "relaxed_in": "r²SCAN+rVV10", "starting_structure": "a measured one from the Crystallography Open Database"}, "ground_state": {"method": "r²SCAN+rVV10", "program": "dft", "energy_above_hull_meV_per_atom": 236, "magnetic_order": "antiferromagnetic"}, "notes_on_the_results": {"notes": ["Electrons: 43.4 mₑ in the ab plane and 190 along c, with a harmonic mean of 58. Their density-of-states mass, with all bands and valleys, is 8.18 mₑ. At the edge's own wavevector, the next band of its spin lies 0.10 eV higher. Among the states within 0.1 eV of the edge, that vertical distance falls to about 0.04 eV.", "HSE06 puts a band edge in another valley, so the masses may differ from these.", "The gap of these bands, 1.00 eV, is well under HSE06's, 2.49, but HSE06 can overstate the gaps of such compounds, so either may be the nearer.", "The magnetic cell is twice as large as the crystal's primitive cell. That folds the bands, so the next band can be the same one, brought from another wavevector."], "on_the_method": {"known_error": "We have no test on magnets or on bands as narrow as its electrons', whose masses depend strongly on the functional, and whose real carriers often hop as small polarons."}}, "run_times": {"this_property": ["r²SCAN+rVV10 single point with band energies, 7 runs (108 atoms, 3×3×3 k-mesh, spin-polarised): from 78 s (bands at 8 k-points) to 13 min (bands at 160 k-points) on 16 vCPUs (AMD EPYC), summing to 60 min.", "BoltzTraP2, band interpolation and Boltzmann transport (108 atoms, 24 bands, 105 irreducible k-points): 4 s on 4 vCPUs (AMD EPYC).", "Together these used 16 vCPU-hours."]}}